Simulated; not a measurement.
{"formula": "V2I3Br", "space_group": "C2/m", "property": "magnetic ground state among collinear orders", "method": {"name": "r²SCAN+U+rVV10 (U = 1 eV on V)", "program": "dft", "known_error": "On oxides and halides with a U in our tests, it told rightly whether a magnet has a net moment or is an antiferromagnet in 158 of 184, missed measured ordered moments by 0.3 μB on average, and gave an order to 10 of 11 that really have none. Its competing phases and elements may have used any of our builds. Put on one zero, their energies agreed within 0.13 meV per atom in nine of ten, but about one magnetic run in fifty ended in another state."}, "notes": ["The moments are spins alone, and a site's is that within a sphere whose radius is about 0.4 of its atom's shortest bond.", "A label such as V1 counts that element's sites, in the structure's order.", "The values with spin–orbit coupling rest on a further run, with no atom moved and the spins started along c. All the others leave it out.", "In our tests on five chlorides and bromides, the gap in r²SCAN with a U was up to 1.5 eV too narrow."], "caution": "Some of these results are doubtful; see the notes after them.", "values": {"magnetic_order": "antiferromagnetic", "kind_of_order_is_decided_in_this_method": false, "net_moment_μB_per_formula_unit": 0.0, "site_moments_μB": {"V1": [2.62, -2.62], "V2": [2.59, -2.59], "I3": [0.03, -0.03]}, "with_spin_orbit": {"sizes_of_spin_moments_μB": {"V": 2.6}}, "without_it_on_the_same_k_points": {"sizes_of_spin_moments_μB": {"V": 2.6}}, "list_of_orders": [{"order": "the ground state's order (spins opposed in all of the V1–V2 pairs at 3.97 Å, none of the V2–V2 pairs at 4.03 Å, all at 4.06 Å and none of the V1–V1 pairs at 7.02 Å)", "energy_meV_per_magnetic_atom": -2.7}, {"order": "spins opposed in all of the V1–V2 pairs at 3.97 Å, none of the V2–V2 pairs at 4.03 Å, all at 4.06 Å and 1/3 of the V1–V1 pairs at 7.02 Å", "energy_meV_per_magnetic_atom": -2.7}, {"order": "spins opposed in all of the V1–V2 pairs at 3.97 Å, none of the V2–V2 pairs at 4.03 Å, none at 4.06 Å and 1/3 of the V1–V1 pairs at 7.02 Å", "energy_meV_per_magnetic_atom": -2.7}, {"order": "parallel spins", "energy_meV_per_magnetic_atom": 0}]}, "structure": {"cell": {"a": 17.616, "b": 4.032, "c": 13.751, "beta": 129.77}, "sites": [["V", "4i", 0.2484, 0, 0.1286], ["V", "4i", 0.2528, 0, 0.6287], ["I", "4i", 0.1228, 0, 0.1903], ["I", "4i", 0.3719, 0, 0.5523], ["I", "4i", 0.3697, 0, 0.0595], ["Br", "4i", 0.1472, 0, 0.7064]], "relaxed_in": "r²SCAN+U+rVV10 (U = 1 eV on V)", "starting_structure": "a guess, made by putting other elements into another crystal's structure, and relaxing or resizing it with learned potentials"}, "ground_state": {"method": "r²SCAN+U+rVV10", "program": "dft", "energy_above_hull_meV_per_atom": 12}, "notes_on_the_results": {"notes": ["By their coarse meshes of k-points, the list's energies can be several meV off.", "The magnetic order is undecided, since the lowest states are too close to rank with confidence. One of them has a net moment of 3.0 μB per formula unit, and the values are for another. Spins are opposed in all of the V1–V2 pairs at 3.91 Å and in half of the V2–V2 pairs at 4.03 Å.", "This is the lowest state found from 32 collinear starts. The list's distances and energies, per V, are from rougher runs with fewer k-points, on the structure relaxed from parallel spins. With the two compared states relaxed and with the full k-points, this state lies 6.4 meV per V below parallel spins. In the rougher runs, an opposed order at −0.7 meV per V has a gap in r²SCAN+U+rVV10 that is 0.26 eV wider than parallel spins'. The list leaves out further states, from −2.5 up."]}}